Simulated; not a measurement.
{"formula": "ZrFe2P2", "space_group": "I4/mmm", "property": "optical response and colour of a metal", "method": {"name": "r²SCAN", "program": "dft", "known_error": "In our tests on 21 metals, its reflectance near 633 nm missed the measured one by 4 percentage points in the median, but by 19 to 28 in copper, TiN and AuAl₂, and in an earlier test by 38 in VN."}, "notes": ["The spectrum is that of independent particles, without local fields or spin–orbit coupling. The free electrons' damping isn't calculated, but taken as 0.1 eV. The transitions between bands are smeared by 0.1 eV, and their lifetimes, which would smooth peaks and dips, are left out.", "A reflectance is a flat surface's at normal incidence, and the colour is that of its mirror reflection in daylight. They and ε are means over polarisations. The film is free-standing and has that mean ε, and the sunlight is AM1.5G. The sphere is far smaller than the wavelength, and a value for a range is a mean over photon energy.", "These are the figures of the magnetic order that is given, and can change much with that order. The plasma energy and colour can be far off if the moments are false.", "The lowest plasmon is taken as the first energy at which ε₁ rises through zero with an ε₂ under 2, or under 5 if that zero is sharp. The strongest peak of energy loss can lie far higher. Over 8 eV ε₁ often grazes zero, so the plasmon can be many eV wide, and another zero could have counted. Its energy hasn't been tested against measurement.", "The remaining notes are on the crystal's structure and ground state.", "r²SCAN puts the magnetic metals Cr, Fe and Co too low in energy beside many of their compounds, so one that has been made can seem unstable, most of all where that element is among its competing phases.", "In square sheets of Fe in tetrahedra, r²SCAN gives moments that are too large, and often a gap. Real crystals with such sheets are mostly metals, with smaller moments or, as in FeSe and LiFeAs, no magnetic order."], "caution": "The crystal's structure or ground state is in some doubt; see the notes after the results.", "values": {"unscreened_plasma_energy_of_free_electrons_eV": 3.65, "least_unscreened_plasma_energy_over_polarisations_eV": 3.47, "polarisation_of_plasmon_and_onset": "along c", "lowest_plasmon_eV": 22.15, "interband_onset_eV": null, "reflectance_percent": {"450 nm": 42, "550 nm": 44, "633 nm": 45, "650 nm": 46}, "permittivity_at_633_nm": {"ε1": 3.4, "ε2": 15}, "interband_ε2": {"0.5 eV": 39, "0.75 eV": 42, "1 eV": 33, "1.25 eV": 25, "1.5 eV": 19, "2 eV": 14, "3 eV": 14, "5 eV": 11}, "colour_CIELAB": {"L*": 72, "a*": 0, "b*": 2, "C*": 2}, "sunlight_absorbed_by_an_opaque_piece_percent": 47, "daylight_through_a_10_nm_film_percent": 30, "width_of_hyperbolic_range_eV": 0.0, "absorption_of_a_small_sphere_in_water_um2_per_um3": {"400 to 700 nm": 14, "700 to 1350 nm": 6.4}, "mean_interband_ε2_from_800_to_2500_nm": 32}, "structure": {"cell": {"a": 3.705, "c": 9.18}, "sites": [["Zr", "2a", 0, 0, 0], ["Fe", "4d", 0, 0.5, 0.25], ["P", "4e", 0, 0, 0.3737]], "relaxed_in": "r²SCAN", "starting_structure": "a calculated one, made by putting other elements into a structure from the Materials Project or the Crystallography Open Database and relaxing it with the learned potential PET-OMat"}, "ground_state": {"method": "r²SCAN", "program": "dft", "energy_above_hull_meV_per_atom": 46, "magnetic_order": "antiferromagnetic", "kind_of_order_is_decided_in_this_method": false}, "notes_on_the_results": {"notes": ["The free electrons' plasma energy is 3.65 eV (3.5 across c and 4.0 along c). The plasmon is given for light polarised along c, where the crystal conducts best. That polarisation's ε₁ first rises through zero at 1.65 eV, but with an ε₂ of 12 that is too damped to count as a plasmon. The lowest zero that is sharp, or has little loss, is the plasmon at 22.15 eV.", "Up to 8 eV, the mean ε₂ of the transitions between bands has a local peak of 12 at 6.4 eV. For light polarised along c, the ε₂ of the transitions between bands is already over 1 at 0.3 eV, the lowest energy that is looked at, so no onset is given. A clear window, in which it stays under 1 just above the plasmon, is looked for only where the plasmon lies under 5 eV.", "At 633 nm, depending on the polarisation, it reflects 48% across c and 40% along c, a contrast of 8 points.", "The absorption of a small sphere of it in water has no strong, clear peak between 0.5 and 5 eV, but rises to 37 μm² per μm³ by 5 eV. The sphere's plasmon needs ε₁ near −3.5 and a small ε₂.", "From 5.41 eV to 6.79 eV, ε₁ is negative for one polarisation and positive for another, and that is the widest of several such stretches. But to count as hyperbolic it has to be larger in size than ε₂ in both, and no such range is 0.05 eV wide. Within that stretch it comes nearest at 6.41 eV, where ε is 2.1 + 13i across c and −1.8 + 11i along c.", "The remaining notes are on the crystal's structure and ground state.", "The magnetic order is undecided, since the lowest states are too close to rank with confidence. DFT often gives a metal weak moments that the real one lacks, so this one's may not be real."]}, "run_times": {"this_property": ["r²SCAN single point with independent-particle optics (10 atoms, 784 k-points, 71 empty bands, k·p interpolation between the k-points, spin-polarised): 24 min on 16 vCPUs (AMD EPYC)."]}}